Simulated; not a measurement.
{"formula": "ZrOTe", "space_group": "P4/nmm", "property": "lattice thermal conductivity", "of": {"temperature_K": 300}, "method": {"name": "the phonons' Boltzmann equation with three-phonon, four-phonon and isotope scattering, and wave-like tunnelling between branches, on forces from r²SCAN+rVV10", "program": "The DFT code, phono3py 4.13 and FourPhonon 1.3, with our own scripts for the force constants", "known_error": "In our test of r²SCAN+rVV10 near 300 K on 14 crystals of layers or chains, and none of molecules, it was typically a factor of 1.4 from the measured value, and mostly too high."}, "notes": ["The crystal is taken as perfectly ordered, and any mixing of its elements on one kind of site, as in a solid solution, would usually lower the conductivity, and greatly if their masses differ widely.", "The conductivity is a mean over directions, for the perfect lattice as it is at 0 K, whether or not that survives to this temperature.", "The force constants were fitted to the forces in 108 randomly displaced supercells, with Born charges found by perturbation theory with r²SCAN.", "Across weak bonds the value is the least sure: in three layered crystals, other random supercells moved it by 11 to 24%, and the ratio of the best direction to the worst by up to 37%.", "The strongest bonds set the cubic forces' share, which says little of a loosely held atom.", "The carriers' medians are weighted by the heat that each mode carries, and that of the free path needn't be the product of the other two. These medians follow whichever modes still carry the heat, so more scattering can raise them.", "The carriers' speed along a direction is only its part that way, and the figures that name no direction are of the mean.", "Branches are counted from the lowest at each wavevector.", "The phonons' mesh has 2,023 wavevectors, and a listed mode's share of the heat is that of all its equivalent wavevectors together. The modes nearest Γ also stand for the longer waves that the mesh misses, so their shares, and those of the lowest frequencies, depend on the mesh.", "Tunnelling between branches is in the conductivity, and is left out of the shares of the heat and of the medians.", "The grains' walls are taken to scatter every phonon. The values by axis within one grain include tunnelling.", "Wavevectors q are in the reciprocal axes of the conventional cell.", "The values leave out spin–orbit coupling.", "The remaining notes are on the crystal's structure and ground state.", "With spin–orbit coupling a gap in r²SCAN+rVV10 is usually too narrow, so it needn't be nearer the real one than the gap without."], "caution": "Some of these results are doubtful; see the notes after them.", "structure": {"origin_choice": 2, "cell": {"a": 3.646, "c": 8.987}, "sites": [["Zr", "2c", 0.25, 0.25, 0.1334], ["O", "2a", 0.75, 0.25, 0], ["Te", "2c", 0.25, 0.25, 0.6818]], "relaxed_in": "r²SCAN+rVV10", "starting_structure": "a calculated one from the Alexandria database"}, "values": {"conductivity_W_per_m_K": 9.7, "conductivity_by_axis_W_per_m_K": {"a": 14, "b": 14, "c": 2.1}, "isotopically_pure_conductivity_W_per_m_K": 9.9, "conductivity_in_100_nm_grains_W_per_m_K": 5.7, "conductivity_by_axis_within_one_100_nm_grain_W_per_m_K": {"a": 8.3, "b": 8.3, "c": 0.57}, "frequency_below_which_heat_is_carried_in_100_nm_grains_cm-1": {"50%": 84, "90%": 438}, "percent_of_heat_by_the_lowest_three_branches_in_100_nm_grains": 55, "lattice_thermal_diffusivity_mm2_per_s": 5.4, "isochoric_heat_capacity_MJ_per_m3_K": 1.8, "heat_carriers": {"median_free_path_nm": 57, "median_speed_km_per_s": 2.7, "median_lifetime_ps": 20, "percent_of_heat_capacity_that_carries_half_the_heat": 1.5}, "heat_carriers_along_the_best_direction": {"median_speed_km_per_s": 2.4, "median_lifetime_ps": 16, "percent_of_heat_capacity_that_carries_half_the_heat": 0.99}, "heat_carriers_along_the_worst_direction": {"median_speed_km_per_s": 1.6, "median_lifetime_ps": 190, "percent_of_heat_capacity_that_carries_half_the_heat": 0.04}, "frequency_below_which_heat_is_carried_cm-1": {"50%": 53, "90%": 369}, "percent_of_heat_by_frequency_cm-1": {"0 to 50": 48, "50 to 100": 28, "100 to 150": 8, "150 to 200": 3, "200 to 250": 1, "250 to 300": 0, "300 to 350": 1, "350 to 400": 3, "400 to 450": 3, "450 to 500": 3, "over 500": 3}, "percent_of_heat_by_branch": {"1": 20, "2": 18, "3": 33, "4": 6, "5": 3, "6": 1, "7 to 18": 19}, "modes_that_carry_the_most_heat": [{"branch": 3, "at": "q = (1/17, 0, 1/7)", "equivalent_wavevectors": 8, "frequency_cm-1": 32, "speed_km_per_s": 5.2, "lifetime_ps": 96, "percent_of_heat": 5.8}, {"branch": 3, "at": "q = (1/17, 0, 0)", "equivalent_wavevectors": 4, "frequency_cm-1": 30, "speed_km_per_s": 5.5, "lifetime_ps": 110, "percent_of_heat": 4.5}, {"branch": 3, "at": "q = (1/17, 0, 2/7)", "equivalent_wavevectors": 8, "frequency_cm-1": 35, "speed_km_per_s": 4.5, "lifetime_ps": 85, "percent_of_heat": 3.1}, {"branch": 3, "at": "q = (1/17, 0, 3/7)", "equivalent_wavevectors": 8, "frequency_cm-1": 36, "speed_km_per_s": 4.2, "lifetime_ps": 94, "percent_of_heat": 2.8}, {"branch": 1, "at": "q = (1/17, 0, 1/7)", "equivalent_wavevectors": 8, "frequency_cm-1": 15, "speed_km_per_s": 2.0, "lifetime_ps": 210, "percent_of_heat": 1.8}, {"branch": 3, "at": "q = (0, 0, 1/7)", "equivalent_wavevectors": 2, "frequency_cm-1": 13, "speed_km_per_s": 2.4, "lifetime_ps": 450, "percent_of_heat": 1.7}, {"branch": 2, "at": "q = (1/17, 0, 1/7)", "equivalent_wavevectors": 8, "frequency_cm-1": 19, "speed_km_per_s": 2.7, "lifetime_ps": 85, "percent_of_heat": 1.4}, {"branch": 2, "at": "q = (1/17, 1/17, 1/7)", "equivalent_wavevectors": 8, "frequency_cm-1": 26, "speed_km_per_s": 3.0, "lifetime_ps": 76, "percent_of_heat": 1.4}], "heat_capacity_weighted_anharmonic_linewidth_percent_of_frequency": 1.7, "cubic_forces_at_classical_thermal_displacements_percent_of_harmonic": 15, "four_phonon_percent_of_heat_carrying_phonons_scattering": 4, "tunnelling_percent_of_conductivity": 1}, "ground_state": {"method": "r²SCAN+rVV10", "program": "dft", "energy_above_hull_meV_per_atom": 21, "magnetic_order": "none"}, "notes_on_the_results": {"notes": ["The conductivity would be 4% higher without four-phonon scattering, and 3% lower in the relaxation-time approximation.", "Our own correction for the longest sound waves, which phono3py's mesh samples poorly, gives 9% of the conductivity.", "By the fitted force constants, the lowest optical mode at Γ is 73 cm⁻¹, moving the atoms mostly perpendicular to c, with 94% of its kinetic energy on Te; and the lowest mode of the waves that double the cell, at Z, is 21 cm⁻¹, moving the atoms mostly perpendicular to c, with 52% of its kinetic energy on Te and 41% on Zr. Under 40 cm⁻¹ the fit can be off by tens of cm⁻¹, and can hide a weak instability. A mode can be low because its atoms are heavy, so these shares needn't show which atom is held most loosely.", "A separate calculation of its harmonic spectrum, by frozen waves, found no imaginary mode at its own wavevectors.", "The remaining notes are on the crystal's structure and ground state.", "At its size, the gap in r²SCAN+rVV10 is typically 20 to 40% too narrow, by our tests, and can be under half the real one."]}, "run_times": {"this_property": ["Drawing of randomly displaced supercells: 1 s on 4 vCPUs (AMD EPYC).", "r²SCAN+rVV10 single point, 112 runs: from 7 s (18 atoms, 20 k-points) to 1.9 min (30 atoms, 42 k-points) on 4 vCPUs, summing to 42 min.", "r²SCAN DFPT permittivity and Born charges with their ground state (6 atoms, 196 k-points, 1,176-point k-mesh for the density and further k-points of its own for the field's response): 55 s on 4 vCPUs (AMD EPYC 9R45).", "phono3py and FourPhonon, phonon Boltzmann transport with three-phonon scattering and randomly sampled four-phonon processes, after a fit of force constants to given forces (6 atoms, 2,023 three-phonon q-points): 3.8 min on 16 vCPUs (AMD EPYC).", "Together these used 3.9 vCPU-hours."]}}